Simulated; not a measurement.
{"formula": "Cu3VTe3S", "space_group": "R3m", "property": "point defect", "of": {"defect": "V vacancy"}, "method": {"name": "HSE06 supercell at one k-point, with the atoms held where r²SCAN left them after a search in PBEsol, and corrected for its size", "program": "VASP 6.6.1, with our DFT code for the band gap and the permittivities, and pydefect 0.10.1 for the correction"}, "notes": ["Charges from +3 to −5 were calculated, in a supercell of 48 atoms whose images lie 9.9 Å apart. There, at one mean-value k-point, away from Γ, VASP relaxed 61 defect structures with PBEsol, and then, with r²SCAN, the best at each charge that the defect held. A relaxation stops, often at its first step in the second functional, once it is predicted to gain under 4 meV more in the first or 8 meV in the second, and that gain is counted. One that runs out of steps may have up to 50 meV left. The size correction (after Kumagai and Oba) uses a static permittivity of 9.6 to 10.3 by axis.", "At a charge of −3 or above, the vacancy's holes can bond the anions around it in many ways. So further starting structures brought those anions together, or moved one towards the empty site. The most promising new structures, if any, were also relaxed in r²SCAN, and count where it finds them clearly lower. A still lower one isn't ruled out.", "Each charge's spin was chosen at a k-point that splits degenerate levels, and in PBEsol unless another came close there, so a higher one may be the true one.", "The remaining notes are on the crystal's structure and ground state.", "r²SCAN puts Cu's and Ag's filled d levels too high, so such a compound's gap is typically 0.6 to 1.1 eV too narrow, and can close."], "caution": "Some of these results are doubtful; see the notes after them.", "values": {"host_band_gap_eV": 1.05, "further_charges_may_be_stable": true}, "structure": {"cell": {"a": 8.055, "c": 10.308}, "sites": [["Cu", "9b", 0.1599, 0.8401, 0], ["V", "3a", 0, 0, 0.1677], ["Te", "9b", 0.1727, 0.8273, 0.2496], ["S", "3a", 0, 0, 0.9538]], "relaxed_in": "r²SCAN", "starting_structure": "a calculated one, made by putting other elements into a structure from the Materials Project or the Crystallography Open Database and relaxing it with the learned potential PET-OMat"}, "ground_state": {"method": "r²SCAN", "program": "our DFT code", "energy_above_hull_meV_per_atom": 3, "magnetic_order": "none"}, "notes_on_the_results": {"notes": ["VASP then ran HSE06 on five of the defect's structures and on the perfect cell, with the atoms held. Those are the states that were stable in r²SCAN or might become so, and the hybrid hasn't tested any other charge. The valence-band top is the perfect cell's highest level, moved by r²SCAN's step from its k-point to the true top, and the gap of 1.0 eV is HSE06's by our DFT code. These values leave out spin–orbit coupling, which narrows the ground state's gap by 0.04 eV.", "As the Fermi level rises through the gap, the defect's charge goes from 0 to −1, then −2. (0/−1) isn't settled: at a charge of 0, a further hole may well be held like the one before it, but this method can't show by how much. (−1/−2) lies 0.69 eV above the valence-band top and 0.36 eV below the conduction-band bottom. It isn't known whether the defect can turn positive.", "Counting from the valence-band top, the study from r²SCAN's energies, in the same gap, has (0/−1) at 0.41 eV; (−1/−2) at 0.74 eV. Not all of that study's levels are settled.", "At a charge of −2, with one unpaired electron and 52% of the atoms' spin on two V and one Te, its nearest S (at first 2.20 Å away) moves about 0.65 Å outwards, and its 3 nearest Te (at first 2.55 Å away) move by up to 0.2 Å outwards and 0.7 Å inwards, and two Te have formed a bond of 3.01 Å. At a charge of −1, with two unpaired electrons and 46% of the atoms' spin on three V and one Te, its nearest S (at first 2.20 Å away) moves about 0.7 Å outwards, and its 3 nearest Te (at first 2.55 Å away) move by up to 0.1 Å outwards and 0.8 Å inwards, and two Te have formed a bond of 2.92 Å.", "These further numbers aren't settled. By HSE06's own states, at +1, 0, −1, −2 and −3, (0/−1) lies 0.07 eV inside the valence band.", "The study in r²SCAN has these doubts, which the hybrid hasn't tested. With the Fermi level at the conduction-band bottom, Cu on V's site and a distant vacancy of Cu together cost 0.7 eV less, so there this vacancy may turn into such a pair.", "In r²SCAN another spin lay about as low at a charge of 0. The hybrid wasn't run with that spin, so such a charge may be more stable than it seems here."], "on_the_method": {"known_error": "This sort of defect wasn't checked systematically, but donors' levels deeper than 0.1 eV were 0.3 eV from measured ones on average, and anion vacancies' 0.5 eV."}}, "run_times": {"this_property": ["Our DFT code, HSE06 single point with band energies (8 atoms, 108 k-points, bands at 5 k-points): 1.9 min on 16 vCPUs (Intel Xeon).", "Our DFT code, HSE06 single point (8 atoms, 108 k-points): 52 s on 16 vCPUs (Intel Xeon).", "Our DFT code, r²SCAN single point with band energies (8 atoms, 108 k-points, bands at 4 k-points): 13 s on 4 vCPUs (Intel Xeon).", "Our DFT code, r²SCAN DFPT Γ-point phonons, permittivity and Born charges with their ground state (8 atoms, 112 k-points, 250-point k-mesh for the density and further k-points of its own for the field's response): 66 s on 16 vCPUs (AMD EPYC).", "pydefect, finite-size charge corrections, 77 runs: 2 to 4 s each on 4 vCPUs, summing to 3.2 min.", "Its runs, timed or not, include those on the perfect crystal, and the semilocal search for the defect's structures."]}}